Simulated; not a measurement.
{"formula": "Rb4Na2BiSb", "space_group": "P-6m2", "property": "orbital make-up of the electronic states", "method": {"name": "r²SCAN+rVV10, with Löwdin's projections of the states", "program": "our DFT code", "known_error": "In our tests on 61 crystals, our DFT code and VASP agreed within 0.05 eV on a centre and 1 point on a share nine times in ten, but another choice of orbitals often changes a share by 10 to 60% of itself, and typically moves a centre by 0.1 eV, or by 0.3 for an early metal's d and 0.7 for a metal's p."}, "notes": ["Our DFT code projects the states on free atoms' orbitals, made orthogonal by Löwdin's method, and our own script averages over energy, so counts and shares are approximate.", "A shell's centre is the mean energy of the middle 80% of its filled states, over all its element's atoms, and its marks are the means around their 10% and 90% points. Its count includes its share of the bonds, so a formally empty shell has one too.", "Energies are from the valence-band top, and states are counted down to −17 eV. A shell may have gaps between its marks, so its centre is a mean and needn't be a level. Weight in a distant band can pull a mark far out, and the centre too.", "The shares of the highest filled and the lowest empty state are means over any states that are degenerate with them. Those within 0.3 eV can differ, since a flatter band nearby can outweigh that state.", "These states are calculated without spin–orbit coupling, which would split Bi 6p, Rb 4p and Sb 5p, and could mix or swap the make-up of the band edges.", "The remaining notes are on the crystal's structure and ground state.", "The ground state's two gaps alone don't show whether spin–orbit coupling has inverted the bands.", "Without spin–orbit coupling, the gap in r²SCAN+rVV10 of a compound of Pb, Bi or Po can be far wider than the real one, as it is in PbTe and Bi₂Te₃.", "With spin–orbit coupling a gap in r²SCAN+rVV10 is usually too narrow, unless the bands are inverted, so it needn't be nearer the real one than the gap without."], "caution": "Some of these results are doubtful; see the notes after them.", "structure": {"cell": {"a": 5.735, "c": 11.642}, "sites": [["Rb", "2g", 0, 0, 0.3378], ["Rb", "2h", "1/3", "2/3", 0.1667], ["Na", "1e", "2/3", "1/3", 0], ["Na", "1f", "2/3", "1/3", 0.5], ["Bi", "1a", 0, 0, 0], ["Sb", "1d", "1/3", "2/3", 0.5]], "relaxed_in": "r²SCAN+rVV10", "starting_structure": "a calculated one from the Open Quantum Materials Database"}, "values": {"filled_shells": {"Rb 4p": {"electrons_per_atom": 6.0, "centre_eV": -12.18, "lower_mark_eV": -12.4, "upper_mark_eV": -11.9}, "Bi 6s": {"electrons_per_atom": 1.8, "centre_eV": -9.08, "lower_mark_eV": -9.1, "upper_mark_eV": -9.0}, "Bi 6p": {"electrons_per_atom": 4.7, "centre_eV": -0.49, "lower_mark_eV": -1.2, "upper_mark_eV": -0.1}, "Sb 5s": {"electrons_per_atom": 1.8, "centre_eV": -7.45, "lower_mark_eV": -7.5, "upper_mark_eV": -7.4}, "Sb 5p": {"electrons_per_atom": 4.7, "centre_eV": -0.56, "lower_mark_eV": -1.2, "upper_mark_eV": -0.2}}, "shares_within_0.3_eV_of_the_valence_band_top_percent": {"Bi 6p": 56, "Sb 5p": 37, "the rest": 8}, "shares_within_0.3_eV_of_the_conduction_band_bottom_percent": {"Bi 6s": 10, "Sb 5s": 9, "Bi 6p": 7, "Sb 5p": 5, "the rest": 68}, "shares_of_the_highest_filled_state_percent": {"Bi 6p": 75, "Sb 5p": 20, "the rest": 5}, "shares_of_the_lowest_empty_state_percent": {"Bi 6s": 11, "Sb 5s": 11, "the rest": 78}}, "ground_state": {"method": "r²SCAN+rVV10", "program": "our DFT code", "energy_above_hull_meV_per_atom": 1, "magnetic_order": "none"}, "notes_on_the_results": {"notes": ["The highest energy at which Rb 4p holds most of the states is −11.89 eV, and the next band begins 2.70 eV above that.", "At the conduction-band bottom the band is so light that few k-points lie near it, so the shares within 0.3 eV of it may be off by 10 points.", "The rest of the states lies in shells that aren't named, such as most elements' outer s, or in no orbital, as between the atoms. At the conduction-band bottom it is so large that the named shells are a poor description. Most metals' empty p shells aren't projected on, so their neighbours' counts and shares take in part of that weight."]}, "run_times": {"this_property": ["Our DFT code, r²SCAN+rVV10 single point with density of states (8 atoms, 108 k-points, 605-point k-mesh for the density of states): 18 s on 16 vCPUs (Intel Xeon)."]}}